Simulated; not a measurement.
{"formula": "Cu5O2(PO4)2", "space_group": "P-1", "property": "Bader charges", "method": {"name": "r²SCAN, with Bader's analysis of the density", "program": "our DFT code", "known_error": "In our tests on over 100 crystals, our DFT code's and VASP's mean charges of an element differed by 0.01 e in the median, and by about 0.3 e at most, in perchlorates, where our DFT code's match a calculation with all the electrons."}, "notes": ["Sites are numbered by element in the order of the structure's list, and are given only where an element's atoms differ by 0.05 e or more.", "A Bader charge is not an oxidation state: in a salt it's usually smaller, and in an alloy it also counts how the atoms share the space.", "Our own script averages the atoms' charges, and gives any maximum of the density on a bond between two like atoms of a non-metal or metalloid to those atoms.", "The remaining notes are on the crystal's structure and ground state.", "r²SCAN can choose the wrong magnetic order, or give one to a crystal that really has none."], "caution": "The crystal's structure or ground state is in some doubt; see the notes after the results.", "structure": {"cell": {"a": 5.242, "b": 5.263, "c": 7.628, "alpha": 82.73, "beta": 89.67, "gamma": 68.25}, "sites": [["Cu", "1a", 0, 0, 0], ["Cu", "2i", 0.1182, 0.7497, 0.6381], ["Cu", "2i", 0.2845, 0.3824, 0.0545], ["P", "2i", 0.4505, 0.844, 0.2893], ["O", "2i", 0.0475, 0.6829, 0.8848], ["O", "2i", 0.1889, 0.8989, 0.3988], ["O", "2i", 0.3032, 0.3765, 0.6112], ["O", "2i", 0.3782, 0.7524, 0.1128], ["O", "2i", 0.4929, 0.8901, 0.7599]], "relaxed_in": "r²SCAN", "starting_structure": "a measured one from the Crystallography Open Database"}, "values": {"mean_charges_e": {"Cu": 1.22, "P": 3.87, "O": -1.39}, "charges_of_unlike_sites_e": {"Cu1": 1.16, "Cu2": 1.28, "Cu3": 1.2, "O1": -1.09, "O2": -1.44, "O3": -1.47, "O4": -1.46, "O5": -1.47}, "mean_basin_volumes_Å3": {"Cu": 10.8, "P": 2.8, "O": 13.4}}, "ground_state": {"method": "r²SCAN", "program": "our DFT code", "energy_above_hull_meV_per_atom": 6, "magnetic_order": "antiferromagnetic"}, "notes_on_the_results": {"notes": ["The remaining notes are on the crystal's structure and ground state.", "Without a U, the gap in r²SCAN of a compound with moments on an open d shell can be several times too narrow."]}, "run_times": {"this_property": ["Our DFT code, r²SCAN single point with Bader charges (34 atoms, 112 k-points, spin-polarised): 44 s on 16 vCPUs (AMD EPYC)."]}}